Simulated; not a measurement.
{"formula": "Ni2Co3O8", "space_group": "P-1", "property": "magnetic ground state among collinear orders", "method": {"name": "r²SCAN+U (U = 2.4 eV on Ni and 2.3 eV on Co)", "program": "dft", "known_error": "On oxides and halides with a U in our tests, it told rightly whether a magnet has a net moment or is an antiferromagnet in 158 of 184, missed measured ordered moments by 0.3 μB on average, and gave an order to 10 of 11 that really have none. Its competing phases and elements may have used one too. Put on one zero, their energies agreed within 0.13 meV per atom in nine of ten, but about one magnetic run in fifty ended in another state."}, "notes": ["The moments are spins alone, and a site's is that within a sphere whose radius is about 0.4 of its atom's shortest bond.", "A label such as Co2 counts that element's sites, in the structure's order.", "The crystal's structure is within 0.1 Å of space group C2/m.", "With a U, an order of the d orbitals can distort a crystal far more than it really does."], "caution": "Some of these results are doubtful; see the notes after them.", "structure": {"cell": {"a": 4.807, "b": 5.372, "c": 5.382, "alpha": 62.53, "beta": 83.25, "gamma": 83.83}, "sites": [["Ni", "2i", 0.056, 0.2866, 0.2836], ["Co", "1a", 0, 0, 0], ["Co", "2i", 0.4982, 0.7467, 0.2505], ["O", "2i", 0.1521, 0.3514, 0.8912], ["O", "2i", 0.1519, 0.8923, 0.3499], ["O", "2i", 0.3586, 0.8986, 0.8932], ["O", "2i", 0.3665, 0.4053, 0.3929]], "relaxed_in": "r²SCAN+U (U = 2.4 eV on Ni and 2.3 eV on Co)", "starting_structure": "a calculated one from the Alexandria database"}, "values": {"magnetic_order": "antiferromagnetic", "kind_of_order_is_decided_in_this_method": false, "net_moment_μB_per_formula_unit": 0.0, "site_moments_μB": {"Ni": [1.5, -1.5], "Co2": [0.71, -0.71], "O4": [0.29, -0.29], "O2": [0.06, -0.06]}, "list_of_orders": [{"order": "parallel spins", "energy_meV_per_magnetic_atom": 0}, {"order": "spins opposed in none of the Co2–Co2 pairs at 2.76 Å, all at 2.81 Å, none of the Co2–Ni pairs at 3.35 Å, all at 3.39 Å and half at 3.42 Å", "energy_meV_per_magnetic_atom": 1.5}, {"order": "spins opposed in all of the Co2–Co2 pairs at 2.76 Å, all at 2.81 Å, half of the Co2–Ni pairs at 3.35 Å, half at 3.39 Å and half at 3.42 Å", "energy_meV_per_magnetic_atom": 3.5}, {"order": "spins opposed in all of the Co1–Ni pairs at 2.66 Å, none of the Co2–Co2 pairs at 2.76 Å, all at 2.81 Å, none of the Co2–Ni pairs at 3.35 Å, all at 3.39 Å and half at 3.42 Å (0.5 to 1.1 μB on Co)", "energy_meV_per_magnetic_atom": 32}]}, "ground_state": {"method": "r²SCAN+U", "program": "dft", "energy_above_hull_meV_per_atom": 99}, "notes_on_the_results": {"notes": ["By their coarse meshes of k-points, the list's energies can be several meV off.", "The crystal's relaxation began in space group C2/m with 13 atoms in the primitive cell, and didn't keep that symmetry.", "The magnetic order is undecided, since the lowest states are too close to rank with confidence. One of them has a net moment of 3.0 μB per formula unit, and the values are for another. Spins are parallel out to 3.36 Å, and opposed in 2/3 of the Co2–Ni pairs at 3.41 Å and in all at 3.44 Å. The spins form alternating (−1 1 1) layers, 3.1 Å apart.", "This is the lowest state found from 45 collinear starts. The list's distances and energies, per magnetic atom, are from rougher runs with fewer k-points, on the structure relaxed from parallel spins. The order that ends lowest has none of Co2–Co2 at 2.76 Å, none at 2.81 Å, none of Co2–Ni at 3.35 Å, all at 3.39 Å and half at 3.42 Å opposed. With the two compared states relaxed and with the full k-points, this state lies 15.9 meV per magnetic atom below parallel spins. The list leaves out further states, from +5.1 up. The atoms that count as magnetic here are all of the Ni and 2/3 of the Co.", "The electrons with a U may settle in several states, and this is the lowest that a search found in this cell. The orbitals with a U have less symmetry than the starting structure, and the atoms were free to follow. A run that starts from free atoms' orbitals, with high parallel spins, ends instead in another insulating state. That lies 12 meV per atom above the lowest state that a search of the orbitals finds, with both on a starting guess that a learned potential had relaxed and DFT hadn't.", "The crystal comes out as a metal with its U, which suits insulators: a U favours moments, and an order of charges or orbitals that would open a gap can be missed."]}}